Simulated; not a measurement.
{"formula": "Cs2TlSbO4", "space_group": "I-4", "property": "relaxed structure and formation energy", "method": {"name": "r²SCAN+rVV10", "program": "our DFT code"}, "notes": ["A learned potential took the relaxation's first steps, and DFT finished it. No distortion of lower symmetry was looked for, except any that an order of spins or orbitals brings, so the crystal may be unstable against one.", "The values with spin–orbit coupling rest on a further run, with no atom moved. All the others leave it out. In our tests on six compounds, our DFT code and VASP differed by 0.01 eV per atom on average in the coupling's effect on the formation energy.", "The hull is built from a list of measured and predicted phases of these elements, in the same method. Most of those were relaxed by a learned potential and then loosely by DFT, which in a few left the potential's cell as it was.", "Without spin–orbit coupling, which lowers free atoms of Tl, Pb, Bi and Po, the cohesive energy is too high.", "A label such as Cs1 counts that element's sites, in the structure's order.", "The formation energy is relative to bcc Cs, hcp Tl, rhombohedral Sb and O₂ molecules.", "Our list of phases has no other structure of this formula, so none was compared.", "The gap in r²SCAN+rVV10 is typically 20 to 30% too narrow, by our tests.", "With spin–orbit coupling a gap in r²SCAN+rVV10 is usually too narrow, so it needn't be nearer the real one than the gap without."], "values": {"formation_energy_eV_per_atom": -1.496, "energy_above_hull_meV_per_atom": 81, "cohesive_energy_eV_per_atom": 3.76, "band_gap_eV": 2.93, "gap_is_direct": false, "least_direct_gap_eV": 3.06, "density_g_per_cm3": 5.74, "volume_Å3_per_atom": 23.71, "magnetic_order": "none", "formation_energy_with_spin_orbit_eV_per_atom": -1.473, "band_gap_with_spin_orbit_eV": 2.78, "least_direct_gap_with_spin_orbit_eV": 2.95, "dimensions_of_bonding": 3, "is_polar": false, "nearest_neighbours_Å": {"Sb–O": 1.89, "Tl–O": 2.61, "Cs–O": 2.9}, "neighbours": {"Cs1": "4 O at 2.90 Å [CsO₄, with angles of 96 and 142°; 4 more O at 3.91 Å]", "Cs2": "8 O (4 at 3.33 and 4 at 3.48 Å) [distorted CsO₈ triangular dodecahedron]", "Tl": "4 O at 2.61 Å [TlO₄, with angles of 98 and 138°]", "Sb": "4 O at 1.89 Å [SbO₄ tetrahedron]", "O": "1 Sb at 1.89 Å, 1 Tl at 2.61 Å and 3 Cs (1 at 2.90, 1 at 3.33 and 1 at 3.48 Å)"}, "shortest_distances_of_other_pairs_Å": {"Cs–Cs": 3.98, "Cs–Tl": 3.98, "Cs–Sb": 3.98, "Tl–Sb": 3.98}, "lowest_mixture_of_other_formulas": [{"formula": "Cs3SbO4", "space_group": "Pnma", "share_of_atoms": 0.6, "formation_energy_eV_per_atom": -1.769, "structure_is_from": "the Materials Project"}, {"formula": "Tl5SbO5", "space_group": "Cmc2_1", "share_of_atoms": 0.275, "formation_energy_eV_per_atom": -1.071, "structure_is_from": "the Materials Project"}, {"formula": "CsSbO3", "space_group": "R-3", "share_of_atoms": 0.125, "formation_energy_eV_per_atom": -1.765, "structure_is_by_analogy": true}], "energy_above_that_mixture_meV_per_atom": 81}, "structure": {"cell": {"a": 6.886, "c": 8}, "sites": [["Cs", "2a", 0, 0, 0], ["Cs", "2c", 0, 0.5, 0.25], ["Tl", "2b", 0, 0, 0.5], ["Sb", "2d", 0, 0.5, 0.75], ["O", "8g", 0.1431, 0.323, 0.6178]], "relaxed_in": "r²SCAN+rVV10", "before_relaxation": {"source": "a calculated one from the Alexandria database", "space_group": "I-4", "cell": {"a": 6.968, "c": 8.485}, "sites": [["Cs", "2a", 0, 0, 0], ["Cs", "2c", 0, 0.5, 0.25], ["Tl", "2b", 0, 0, 0.5], ["Sb", "2d", 0, 0.5, 0.75], ["O", "8g", 0.143, 0.3226, 0.6222]]}}, "notes_on_the_results": {"notes": ["Through its 4 O, Tl shares corners with 4 Sb. Through its 4 O, Sb shares corners with 4 Tl. That count leaves out Cs.", "No moments survive from a start with parallel spins.", "The band gap is indirect, from the zone-boundary point k = (0, 0, 1) to a point near k = (0, 0, 0.54). The least direct gap lies at a point near k = (0, 0, 0.58). Here k is in the reciprocal axes of the conventional cell."], "on_the_method": {"known_error": "On compounds with a large volume per atom in our tests, it missed measured formation enthalpies by 0.06 eV per atom and volumes by 1.7% on average. Its competing phases and elements may have used any of our builds. Put on one zero, their energies agreed within 0.13 meV per atom in nine of ten, but about one magnetic run in fifty ended in another state."}}, "run_times": {"relaxation_and_ground_state": ["The learned potential PET-MAD, first guess at the structure, which DFT may not use (8 atoms): 12 s on 4 vCPUs (Intel Xeon).", "Our DFT code, r²SCAN+rVV10 single point, 3 runs (8 atoms): from 6 s (32 k-points) to 12 s (4×4×4 k-mesh, spin-polarised) on 4 vCPUs (Intel Xeon), summing to 28 s.", "Our DFT code, r²SCAN+rVV10 relaxation (8 atoms, 4×4×4 k-mesh, 5 steps): 10 s on 4 vCPUs (Intel Xeon).", "Our DFT code, r²SCAN+rVV10 single point with band energies, 3 runs (8 atoms, 4×4×4 k-mesh): from 7 s (bands at 15 k-points) to 14 s (bands at 55 k-points) on 4 vCPUs (Intel Xeon), summing to 31 s.", "Our DFT code, r²SCAN+rVV10+SOC single point with band energies, 2 runs (8 atoms, 32 k-points): 8 s (bands at 11 k-points) and 8 s (with a search for the band edges over many further k-points) on 16 vCPUs (Intel Xeon).", "Together these used 9.7 vCPU-minutes."]}}